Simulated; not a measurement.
{"material": "amorphous Mg₀.₉Ge₀.₁O₀.₆₇N₀.₂₉ on 4H-SiC", "family": "amorphous insulators on GaN and silicon carbide", "design": {"channel": "4H-SiC", "host": "Mg", "guest": "Ge", "share": 0.1, "nitrogen": 0.3}, "what": "one cell of amorphous Mg₀.₉Ge₀.₁O₀.₆₇N₀.₂₉", "formula": "Mg62Ge7N20O46", "method": "Quenched from the melt with the learned potential PET-MAD, which also gave the vibrations, and relaxed with its cell in r²SCAN (our DFT code). The gap with vibrations is from one snapshot, so its difference from the gap at rest is noisy. A gap is at Γ. It passes over one filled level for every 20 anions, and up to as many empty ones that are spread over fewer than ten atoms. The optical permittivity is from r²SCAN in VASP.", "check_against_measurements": {"summary": "Barriers for holes were compared with 18 photoemission values from three groups, mostly of simple oxides on GaN. A change of insulator within one group's values was 0.63 eV off, against 1.03 eV for predicting no change, but among the metal oxides alone it was hardly better than predicting no change. Barriers for electrons failed the same check (1.6 eV off, no better than no change), and oxynitrides, the interface's own dipole and the other properties are unchecked.", "properties": {"barrier for holes": {"bar": "missed, with an error in a change of 0.63 eV, where 0.5 was allowed and predicting no change gives 1.03", "least_change_taken_as_resolved": "0.65 eV"}}, "failed": {"barrier for electrons": "an error in a change of 1.63 eV, against a bar of 0.50 and 1.60 for predicting no change"}}, "known_limit": "Against 12 measured cases on GaN and SiC, ten of this method's conduction edges were within about 0.8 eV, as often high as low. MgO's was about 3 eV too low, and that of an oxide of Al and Ti 1.5 eV too high. So a change in the barrier for electrons between insulators was no better than predicting none.", "caveats": ["By our own rule, a cell is partly crystallised if its cations' strongest Bragg peak is over half a perfect crystal's. Glassy ones have 0.15 to 0.4 of it, and some lie between.", "The hybrid's gaps of these glasses can miss those of real films by about 2 eV either way. Silica's is 9.9 eV against a measured 8.9 (Afanas'ev and Stesmans, 2000), and MgO's barriers on GaN are 2.3 eV for holes and 0.1 for electrons, against a measured 1.2 and 2.8 (Supardan and colleagues, 2019)."], "quench_ps": 14.1, "partly_crystallised": false, "density_g_cm3": 2.992, "optical_permittivity_zz": 3.484, "gap_ev": {"r2scan": 2.236, "hse06": 2.998, "dielectric_dependent_pbe0": 4.008, "dielectric_dependent_pbe0_with_vibrations": 3.898}, "cations": {"Ge": {"anions_around": 3.857, "median_bond_angstrom": 1.821}, "Mg": {"anions_around": 4.177, "median_bond_angstrom": 2.035}}, "largest_force_left_ev_angstrom": 0.014, "structure_from_learned_potential": {"lattice_angstrom": [[11.898, 0.0, 0.0], [0.0, 11.898, 0.0], [0.0, 0.0, 11.898]], "sites_fractional": [["Ge", 0.4048, 0.9144, 0.4661], ["Mg", 0.8539, 0.4076, 0.2828], ["O", 0.0694, 0.0277, 0.8913], ["Mg", 0.4008, 0.7829, 0.2143], ["O", 0.8194, 0.6449, 0.5688], ["N", 0.1307, 0.7959, 0.9654], ["N", 0.9595, 0.2683, 0.5424], ["O", 0.7761, 0.892, 0.4748], ["Mg", 0.5801, 0.0217, 0.6611], ["Mg", 0.3877, 0.7791, 0.9232], ["O", 0.5741, 0.7605, 0.2132], ["O", 0.8208, 0.7888, 0.2658], ["O", 0.5181, 0.625, 0.677], ["N", 0.7339, 0.5257, 0.2656], ["Mg", 0.9065, 0.8625, 0.3818], ["O", 0.1757, 0.0145, 0.1657], ["O", 0.7208, 0.111, 0.6594], ["Ge", 0.1236, 0.5688, 0.71], ["Mg", 0.8133, 0.5351, 0.6912], ["O", 0.3674, 0.2781, 0.538], ["N", 0.9199, 0.1552, 0.102], ["O", 0.2914, 0.2224, 0.8395], ["Mg", 0.1247, 0.1855, 0.8949], ["Ge", 0.0027, 0.4114, 0.5309], ["Mg", 0.1917, 0.6375, 0.9536], ["Mg", 0.6536, 0.4415, 0.1277], ["Mg", 0.9736, 0.6419, 0.5202], ["Mg", 0.2571, 0.8173, 0.6372], ["O", 0.3775, 0.6174, 0.1898], ["Mg", 0.7513, 0.2658, 0.5819], ["Mg", 0.8363, 0.2922, 0.8327], ["O", 0.542, 0.2046, 0.3247], ["Mg", 0.4671, 0.4158, 0.579], ["O", 0.6165, 0.2925, 0.0475], ["Mg", 0.8077, 0.0343, 0.5444], ["O", 0.356, 0.4417, 0.7138], ["Mg", 0.4985, 0.2732, 0.162], ["Mg", 0.7176, 0.772, 0.5663], ["O", 0.6859, 0.987, 0.2581], ["Ge", 0.0201, 0.262, 0.134], ["Mg", 0.3212, 0.2437, 0.0016], ["O", 0.6485, 0.8665, 0.6848], ["Mg", 0.4456, 0.5388, 0.0515], ["Mg", 0.5067, 0.2001, 0.4912], ["Mg", 0.2525, 0.5436, 0.4958], ["Mg", 0.9801, 0.9565, 0.7558], ["Mg", 0.7843, 0.5593, 0.9461], ["N", 0.2389, 0.9189, 0.4841], ["O", 0.8924, 0.6495, 0.0409], ["N", 0.422, 0.7859, 0.5464], ["Mg", 0.0942, 0.4626, 0.3252], ["Mg", 0.4233, 0.1003, 0.2901], ["Mg", 0.6024, 0.1982, 0.917], ["N", 0.2099, 0.6482, 0.6228], ["O", 0.3599, 0.6114, 0.9165], ["N", 0.9399, 0.4898, 0.4155], ["N", 0.9943, 0.506, 0.6582], ["Mg", 0.3092, 0.4481, 0.8707], ["O", 0.3492, 0.7892, 0.7686], ["N", 0.4514, 0.0415, 0.548], ["Mg", 0.1708, 0.7623, 0.4086], ["Mg", 0.3566, 0.6187, 0.7284], ["Mg", 0.5868, 0.6112, 0.8399], ["O", 0.6056, 0.3341, 0.5139], ["Mg", 0.0104, 0.0469, 0.2076], ["N", 0.8539, 0.9138, 0.8603], ["N", 0.1432, 0.5139, 0.8475], ["Mg", 0.2199, 0.414, 0.1119], ["N", 0.5469, 0.0618, 0.8336], ["Mg", 0.3817, 0.4879, 0.2987], ["Mg", 0.5014, 0.7966, 0.7074], ["Mg", 0.9433, 0.7992, 0.9733], ["O", 0.7442, 0.289, 0.2394], ["Mg", 0.1156, 0.8654, 0.1215], ["Mg", 0.2514, 0.2948, 0.4163], ["N", 0.004, 0.2443, 0.7907], ["O", 0.3578, 0.4008, 0.0209], ["Ge", 0.0276, 0.1895, 0.6526], ["O", 0.1532, 0.4069, 0.4918], ["O", 0.7494, 0.6363, 0.8068], ["N", 0.4213, 0.9298, 0.3103], ["O", 0.1314, 0.8899, 0.7272], ["O", 0.4313, 0.871, 0.0626], ["N", 0.42, 0.5339, 0.4604], ["N", 0.6178, 0.5668, 0.0112], ["O", 0.972, 0.0454, 0.6167], ["Mg", 0.3232, 0.0011, 0.0717], ["O", 0.2107, 0.8028, 0.2442], ["Mg", 0.2828, 0.2919, 0.6812], ["Mg", 0.7682, 0.2268, 0.0812], ["Mg", 0.6211, 0.3582, 0.3468], ["Mg", 0.5845, 0.6118, 0.2828], ["O", 0.2479, 0.3886, 0.2745], ["Mg", 0.7403, 0.045, 0.8105], ["O", 0.1756, 0.1708, 0.6231], ["O", 0.2939, 0.9774, 0.9067], ["O", 0.2751, 0.1381, 0.3611], ["Ge", 0.1652, 0.9095, 0.872], ["Mg", 0.6766, 0.8333, 0.3472], ["O", 0.5182, 0.4289, 0.2294], ["Mg", 0.5578, 0.9263, 0.1779], ["O", 0.0605, 0.2138, 0.2759], ["N", 0.1509, 0.2654, 0.0544], ["O", 0.0228, 0.7906, 0.4729], ["Mg", 0.5547, 0.9336, 0.942], ["O", 0.6703, 0.8935, 0.0482], ["N", 0.3841, 0.1502, 0.1273], ["O", 0.9856, 0.4067, 0.1773], ["Ge", 0.4964, 0.6566, 0.5117], ["Mg", 0.8197, 0.6497, 0.1891], ["Mg", 0.011, 0.4119, 0.8144], ["O", 0.1446, 0.5599, 0.0924], ["Mg", 0.239, 0.9637, 0.3131], ["O", 0.893, 0.431, 0.9297], ["O", 0.7751, 0.3761, 0.7073], ["Mg", 0.7925, 0.9101, 0.1559], ["O", 0.7909, 0.1584, 0.4404], ["Mg", 0.2852, 0.0942, 0.5252], ["Mg", 0.3808, 0.0819, 0.8143], ["Mg", 0.9516, 0.1678, 0.4017], ["Mg", 0.7674, 0.5771, 0.4285], ["Mg", 0.7315, 0.8019, 0.815], ["Mg", 0.2203, 0.1792, 0.2054], ["O", 0.9529, 0.917, 0.1035], ["Mg", 0.608, 0.7372, 0.049], ["Mg", 0.9202, 0.0393, 0.9747], ["Mg", 0.9919, 0.5117, 0.0438], ["O", 0.9939, 0.0051, 0.3691], ["O", 0.175, 0.6044, 0.3628], ["N", 0.626, 0.6846, 0.4401], ["O", 0.7661, 0.1697, 0.9163], ["Mg", 0.2152, 0.6436, 0.2111], ["Mg", 0.6988, 0.1389, 0.3121], ["O", 0.5576, 0.7757, 0.8814], ["Mg", 0.0704, 0.9493, 0.5141]]}, "structure_after_r2scan": {"lattice_angstrom": [[11.923, 0.044, 0.031], [0.044, 11.835, -0.243], [0.031, -0.243, 11.929]], "sites_fractional": [["Ge", 0.405, 0.9147, 0.4661], ["Mg", 0.855, 0.4086, 0.2789], ["O", 0.0697, 0.0285, 0.8922], ["Mg", 0.4013, 0.7816, 0.2135], ["O", 0.8189, 0.6489, 0.5693], ["N", 0.1318, 0.7963, 0.9611], ["N", 0.9608, 0.2686, 0.5436], ["O", 0.7745, 0.8938, 0.4749], ["Mg", 0.5798, 0.0221, 0.6624], ["Mg", 0.3855, 0.778, 0.9227], ["O", 0.5748, 0.7584, 0.211], ["O", 0.8223, 0.7912, 0.2637], ["O", 0.5169, 0.6221, 0.6734], ["N", 0.7391, 0.5293, 0.2572], ["Mg", 0.9067, 0.865, 0.3818], ["O", 0.177, 0.0141, 0.1654], ["O", 0.7199, 0.1126, 0.6641], ["Ge", 0.1232, 0.5658, 0.7121], ["Mg", 0.8116, 0.5365, 0.6868], ["O", 0.3663, 0.2792, 0.5374], ["N", 0.9217, 0.1548, 0.1027], ["O", 0.2928, 0.2221, 0.8379], ["Mg", 0.1246, 0.1873, 0.8934], ["Ge", 0.0005, 0.412, 0.5299], ["Mg", 0.1891, 0.6356, 0.9536], ["Mg", 0.6514, 0.444, 0.1238], ["Mg", 0.9749, 0.6458, 0.5258], ["Mg", 0.2598, 0.8157, 0.6362], ["O", 0.3755, 0.6158, 0.19], ["Mg", 0.7495, 0.2674, 0.5863], ["Mg", 0.8351, 0.2883, 0.8354], ["O", 0.5413, 0.2052, 0.3274], ["Mg", 0.4653, 0.421, 0.5804], ["O", 0.619, 0.2893, 0.0539], ["Mg", 0.8089, 0.037, 0.5469], ["O", 0.3616, 0.4394, 0.7183], ["Mg", 0.5016, 0.2712, 0.1673], ["Mg", 0.7163, 0.7757, 0.5638], ["O", 0.6852, 0.9867, 0.2597], ["Ge", 0.0223, 0.2615, 0.1337], ["Mg", 0.3233, 0.2408, 0.0023], ["O", 0.6488, 0.8667, 0.6883], ["Mg", 0.443, 0.5404, 0.0469], ["Mg", 0.5075, 0.2012, 0.4936], ["Mg", 0.249, 0.5474, 0.4931], ["Mg", 0.9832, 0.9582, 0.7549], ["Mg", 0.7827, 0.5565, 0.9441], ["N", 0.2394, 0.92, 0.4825], ["O", 0.893, 0.6511, 0.0368], ["N", 0.4233, 0.7888, 0.5474], ["Mg", 0.0924, 0.4596, 0.3261], ["Mg", 0.4227, 0.1004, 0.2899], ["Mg", 0.604, 0.195, 0.9209], ["N", 0.2095, 0.6454, 0.6286], ["O", 0.3562, 0.6113, 0.9166], ["N", 0.9371, 0.4879, 0.4163], ["N", 0.9919, 0.5103, 0.6582], ["Mg", 0.3073, 0.4441, 0.8714], ["O", 0.3496, 0.7894, 0.7694], ["N", 0.4526, 0.0443, 0.5494], ["Mg", 0.1673, 0.7667, 0.4041], ["Mg", 0.3554, 0.6164, 0.7305], ["Mg", 0.5875, 0.6077, 0.8348], ["O", 0.6057, 0.3367, 0.5184], ["Mg", 0.012, 0.049, 0.2067], ["N", 0.8564, 0.9112, 0.8567], ["N", 0.1418, 0.5074, 0.8461], ["Mg", 0.2194, 0.4138, 0.1118], ["N", 0.5454, 0.0585, 0.8362], ["Mg", 0.3824, 0.4882, 0.297], ["Mg", 0.5018, 0.7954, 0.7097], ["Mg", 0.9443, 0.7984, 0.9685], ["O", 0.7475, 0.2847, 0.2477], ["Mg", 0.115, 0.8643, 0.1197], ["Mg", 0.2524, 0.297, 0.4174], ["N", 0.0027, 0.2439, 0.792], ["O", 0.357, 0.4006, 0.02], ["Ge", 0.0276, 0.1915, 0.6523], ["O", 0.1502, 0.4102, 0.488], ["O", 0.7499, 0.6344, 0.8082], ["N", 0.4208, 0.9297, 0.3104], ["O", 0.1343, 0.8908, 0.7258], ["O", 0.4304, 0.8678, 0.0633], ["N", 0.4166, 0.5336, 0.4606], ["N", 0.6141, 0.564, 0.0061], ["O", 0.9718, 0.0458, 0.6179], ["Mg", 0.3228, 0.0006, 0.0719], ["O", 0.2066, 0.8029, 0.2427], ["Mg", 0.2859, 0.2908, 0.6827], ["Mg", 0.7704, 0.2253, 0.086], ["Mg", 0.6216, 0.3583, 0.3513], ["Mg", 0.5875, 0.6112, 0.2801], ["O", 0.2501, 0.3856, 0.2732], ["Mg", 0.7413, 0.0395, 0.8092], ["O", 0.1753, 0.1738, 0.6217], ["O", 0.2936, 0.9796, 0.9084], ["O", 0.2743, 0.1384, 0.3607], ["Ge", 0.1664, 0.9094, 0.871], ["Mg", 0.6767, 0.8346, 0.3458], ["O", 0.5232, 0.4306, 0.2344], ["Mg", 0.5574, 0.9249, 0.1796], ["O", 0.0598, 0.2172, 0.2762], ["N", 0.1535, 0.2625, 0.0551], ["O", 0.021, 0.7936, 0.4736], ["Mg", 0.5541, 0.9325, 0.9429], ["O", 0.6695, 0.8917, 0.0477], ["N", 0.3868, 0.1497, 0.1281], ["O", 0.9887, 0.4088, 0.1768], ["Ge", 0.4961, 0.6563, 0.5105], ["Mg", 0.821, 0.652, 0.1838], ["Mg", 0.0019, 0.4139, 0.8095], ["O", 0.1436, 0.5599, 0.0904], ["Mg", 0.2386, 0.9656, 0.313], ["O", 0.8909, 0.4276, 0.9339], ["O", 0.7783, 0.3778, 0.7132], ["Mg", 0.7931, 0.9099, 0.1549], ["O", 0.7894, 0.1585, 0.446], ["Mg", 0.2874, 0.0979, 0.5241], ["Mg", 0.3799, 0.0779, 0.813], ["Mg", 0.9486, 0.1709, 0.4002], ["Mg", 0.7723, 0.5811, 0.4235], ["Mg", 0.7323, 0.7991, 0.8143], ["Mg", 0.2215, 0.1823, 0.2064], ["O", 0.9531, 0.9164, 0.1015], ["Mg", 0.6049, 0.7358, 0.0455], ["Mg", 0.9208, 0.0377, 0.9742], ["Mg", 0.991, 0.5101, 0.0439], ["O", 0.9956, 0.0065, 0.3676], ["O", 0.1721, 0.6054, 0.3615], ["N", 0.6257, 0.684, 0.4378], ["O", 0.7672, 0.166, 0.9185], ["Mg", 0.2139, 0.6421, 0.2112], ["Mg", 0.6991, 0.139, 0.3168], ["O", 0.5562, 0.7729, 0.8793], ["Mg", 0.0728, 0.9537, 0.5139]]}, "run_times": ["r²SCAN and HSE06 on the channel's crystal in our DFT code (8 atoms): 8 s on 16 vCPUs (Intel Xeon).", "melt, quench and vibrations of the glass with PET-MAD, 6 runs (135 atoms): 2,316 to 2,453 s each on 4 vCPUs (AMD EPYC).", "r²SCAN relaxation of the glass in our DFT code, 6 runs (135 atoms): 157 to 928 s each on 16 vCPUs (Intel Xeon).", "levels of the glass in our DFT code, once with HSE06 and twice with dielectric-dependent PBE0, 6 runs (135 atoms): 361 to 932 s each on 16 vCPUs (AMD EPYC, Intel Xeon).", "melt and quench of the insulator on the channel with PET-MAD, 10 runs (306 atoms): 830 to 3,244 s each on 16 vCPUs (AMD EPYC, Intel Xeon).", "r²SCAN relaxation of the stack in our DFT code, 10 runs (402 atoms): 279 to 950 s each on 16 vCPUs (AMD EPYC, Intel Xeon)."]}